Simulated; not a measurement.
{"formula": "Cd7ZnTe8", "space_group": "F-43m", "property": "surface energy and band edges", "of": {"face": "(2 1 0)", "terminations": ["Te, with Te (out of 3 Te) at 0.09 Å, Cd2Zn (out of Cd3Zn) at 0.82 Å, 3 Te at 1.53 Å and 4 Cd at 2.26 Å beneath it as cut", "Te, with Cd (out of Cd3Zn) at 0.82 Å, 2 Te (out of 3 Te) at 1.52 Å and 4 Cd at 2.26 Å beneath it as cut"]}, "method": {"name": "r²SCAN+rVV10 on a slab", "program": "dft"}, "notes": ["The cut isn't flat, but goes round some atoms.", "The cut breaks 6.4 Cd–Te (2.80 to 2.83 Å) and 2.1 Zn–Te (2.68 Å) bonds per nm², for the two new faces together.", "The slab's two sides differ, so its energy and stress are their means, and any pair of numbers is in the order of the terminations.", "The slab is bare and stoichiometric. A learned potential (PET-OMat) chose its cut.", "The values leave out spin–orbit coupling.", "The remaining notes are on the crystal's structure and ground state.", "Without spin–orbit coupling, a narrow gap in r²SCAN+rVV10 of a compound of Sb, Te, Hg or Tl can be too wide as well as too narrow.", "With spin–orbit coupling a gap in r²SCAN+rVV10 is usually too narrow, so it needn't be nearer the real one than the gap without."], "caution": "Some of these results are doubtful; see the notes after them.", "values": {"mean_surface_energy_J_per_m2": null, "ionisation_energy_eV": null, "electron_affinity_eV": null}, "structure": {"cell": {"a": 12.924}, "sites": [["Cd", "4a", 0, 0, 0], ["Cd", "24g", 0.0015, 0.25, 0.25], ["Zn", "4b", 0.5, 0.5, 0.5], ["Te", "16e", 0.3804, 0.3804, 0.3804], ["Te", "16e", 0.8749, 0.8749, 0.8749]], "relaxed_in": "r²SCAN+rVV10", "starting_structure": "an ordered model of a disordered alloy, made by putting other elements into a structure from the Materials Project or the Crystallography Open Database and relaxing it with the learned potential PET-OMat", "slab": {"atoms": 96, "thickness_A": 17.3, "surface_cell": {"a": 12.92, "b": 15.83, "gamma": 114.1}}}, "ground_state": {"method": "r²SCAN+rVV10", "program": "dft", "energy_above_hull_meV_per_atom": 7, "magnetic_order": "none"}, "notes_on_the_results": {"notes": ["As cut, the slab has an electric field inside, from a polar cut or from charge that passes between its sides, and it wasn't relaxed. Another termination of this face needn't have one. Such a field tilts a slab's levels, and makes its energy depend on its thickness. So its figures are unreliable, and none is given as a value.", "The remaining notes are on the crystal's structure and ground state.", "The ground state's band edges weren't searched for again with spin–orbit coupling, so its gap with that may be too wide."], "on_the_method": {"known_error": "None applies, since it gives no value."}}, "run_times": {"this_property": ["The learned potential PET-OMat, first guess at the structure, which DFT may not use (16 atoms): 8 s on 4 vCPUs (AMD EPYC).", "The learned potential PET-OMat, screening and relaxations of candidate slabs, 4 runs (at most 128 atoms): from 57 s (1 face) to 3.3 min (7 faces) on 16 vCPUs, summing to 7.5 min.", "r²SCAN+rVV10 single point, 27 runs: from 14 s (16 atoms, 36 k-points) to 10 min (96 atoms, 20 k-points, cell with vacuum) on 16 vCPUs, summing to 70 min.", "r²SCAN+rVV10 single point, 5 runs: from 27 s (16 atoms, 36 k-points) to 62 s (16 atoms, 72 k-points) on 4 vCPUs (AMD EPYC), summing to 3.7 min.", "r²SCAN+rVV10 relaxation in a fixed cell, 10 runs (4 k-points, cell with vacuum): from 34 s (32 atoms, 6 steps) to 4.4 min (96 atoms, 6 steps) on 16 vCPUs (AMD EPYC), summing to 22 min.", "r²SCAN+rVV10 single point with band energies, 5 runs (cell with vacuum): from 42 s (48 atoms, 9 k-points, bands at 8 k-points) to 9.1 min (96 atoms, 6 k-points, bands at 14 k-points) on 16 vCPUs, summing to 28 min.", "r²SCAN+rVV10 single point with band energies, 2 runs (16 atoms, bands at 1 k-point): 10 s (16 k-points) and 14 s (3×3×3 k-mesh) on 4 vCPUs (AMD EPYC).", "HSE06 single point (16 atoms, 3×3×3 k-mesh): 25 s on 16 vCPUs (AMD EPYC).", "HSE06 single point, 3 runs (cell with vacuum): from 22 min (32 atoms, 4 k-points) to 45 min (48 atoms, 2 k-points) on 16 vCPUs (AMD EPYC), summing to 91 min.", "HSE06 single point, 2 runs (64 atoms, 4 k-points, cell with vacuum): 2.0 to 4.0 h each on 32 vCPUs.", "Together these used 252 vCPU-hours.", "These runs were for 8 cuts of its faces together."]}}